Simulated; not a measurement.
{"formula": "Mg2TiO4", "space_group": "Imma", "property": "band gap under pressure", "method": {"name": "r²SCAN, from cells of slightly less and more volume with the shape and atoms relaxed, at 0 K", "program": "dft", "known_error": "In our tests of r²SCAN on nine mostly stiff crystals without moments, the gap's dE/d ln V was on average 1.0 eV from the measured one and its dE/dP 7 meV per GPa, though a soft crystal's error per GPa can be many times that."}, "notes": ["The remaining notes are on the crystal's structure and ground state.", "In a wide-gap oxide of Ti, V, Nb, Ta, Mo or W, the gap in r²SCAN is typically 0 to 15% below the measured edge of absorption, by our tests."], "caution": "Some of these results are doubtful; see the notes after them.", "values": {"gap_slope_with_pressure_meV_per_GPa": 3.8, "gap_slope_with_log_volume_eV": -0.61, "least_direct_gap_slope_with_log_volume_eV": -1.21, "hydrostatic_bulk_modulus_GPa": 160}, "measured": ["Measured on Mg2TiO4 (cubic inverse spinel, Fd-3m): bulk modulus 152 GPa (ultrasonic measurements).", "Measured on Mg2TiO4 (cubic inverse spinel, Fd-3m): bulk modulus 166 GPa (powder, 300 K, high-pressure XRD).", "Measured on Mg2TiO4 (cubic inverse spinel, Fd-3m): bulk modulus 148 GPa (powder, 300 K, high-pressure XRD)."], "structure": {"cell": {"a": 5.932, "b": 5.97, "c": 8.461}, "sites": [["Mg", "4c", 0.25, 0.25, 0.25], ["Mg", "4e", 0, 0.25, 0.636], ["Ti", "4a", 0, 0, 0], ["O", "8h", 0, 0.0147, 0.2272], ["O", "8i", 0.2247, 0.25, 0.0021]], "relaxed_in": "r²SCAN", "starting_structure": "a calculated one from the Materials Project"}, "ground_state": {"method": "r²SCAN", "program": "dft", "energy_above_hull_meV_per_atom": 26, "band_gap_eV": 3.13, "magnetic_order": "none"}, "notes_on_the_results": {"notes": ["With 2% less and more volume (steps of 0.02 in ln V), and the shape and atoms relaxed, the pressure changes by +3.34 and −3.06 GPa, which is a bulk modulus of 160 GPa. Each 1% of volume changes a by 0.38%, b by 0.28% and c by 0.34%.", "The r²SCAN gap changes by +13 meV when squeezed and by −12 meV when stretched, so dE/d ln V is −0.61 eV and dE/dP is 3.8 meV per GPa.", "The least direct gap changes by +24 meV when squeezed and by −24 meV when stretched, so its dE/d ln V is −1.21 eV and its dE/dP is 7.5 meV per GPa.", "A slope of under 1 eV in the volume is within the method's error, so even its sign is unsure.", "The remaining notes are on the crystal's structure and ground state.", "Another structure of this formula, one from the Materials Project in space group P4_122, lies 21 meV per atom below the crystal."]}, "run_times": {"this_property": ["r²SCAN relaxation in a fixed cell, 6 runs (14 atoms, 300 k-points): from 9 s (1 step) to 15 s (5 steps) on 16 vCPUs (AMD EPYC), summing to 75 s.", "r²SCAN single point with band energies, 3 runs (14 atoms, bands at 55 k-points): from 11 s (4×4×4 k-mesh) to 11 s (72 k-points) on 4 vCPUs (AMD EPYC), summing to 33 s.", "Together these used 22 vCPU-minutes."]}}